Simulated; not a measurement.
{"formula": "KAl5S8", "space_group": "C2/m", "property": "band gap under pressure", "method": {"name": "r²SCAN, from cells of slightly less and more volume with the shape and atoms relaxed, at 0 K", "program": "dft", "known_error": "In our tests of r²SCAN on nine mostly stiff crystals without moments, the gap's dE/d ln V was on average 1.0 eV from the measured one and its dE/dP 7 meV per GPa, though a soft crystal's error per GPa can be many times that."}, "notes": ["The remaining notes are on the crystal's structure and ground state.", "The gap in r²SCAN is typically 20 to 30% too narrow, by our tests."], "caution": "Some of these results are doubtful; see the notes after them.", "structure": {"cell": {"a": 17.749, "b": 3.538, "c": 8.719, "beta": 105.35}, "sites": [["K", "2a", 0, 0, 0], ["Al", "2d", 0, 0.5, 0.5], ["Al", "4i", 0.1524, 0, 0.4495], ["Al", "4i", 0.2069, 0, 0.8423], ["S", "4i", 0.0805, 0, 0.6415], ["S", "4i", 0.2611, 0, 0.3464], ["S", "4i", 0.3327, 0, 0.0173], ["S", "4i", 0.4209, 0, 0.687]], "relaxed_in": "r²SCAN", "starting_structure": "a calculated one, made by putting other elements into a structure from the Materials Project or the Crystallography Open Database and relaxing it with the learned potential PET-OMat"}, "values": {"gap_slope_with_pressure_meV_per_GPa": 9.1, "gap_slope_with_log_volume_eV": -0.58, "least_direct_gap_slope_with_log_volume_eV": 0.19, "hydrostatic_bulk_modulus_GPa": 63.8}, "ground_state": {"method": "r²SCAN", "program": "dft", "energy_above_hull_meV_per_atom": 43, "band_gap_eV": 2.76, "magnetic_order": "none"}, "notes_on_the_results": {"notes": ["With 2% less and more volume (steps of 0.02 in ln V), and the shape and atoms relaxed, the pressure changes by +1.33 and −1.22 GPa, which is a bulk modulus of 63.8 GPa. Each 1% of volume changes a by 0.27%, b by 0.31% and c by 0.45%, and the angles too.", "The r²SCAN gap changes by +11 meV when squeezed and by −12 meV when stretched, so dE/d ln V is −0.58 eV and dE/dP is 9.1 meV per GPa.", "The least direct gap changes by −5 meV when squeezed and by +3 meV when stretched, so its dE/d ln V is 0.19 eV and its dE/dP is −3.0 meV per GPa.", "Its elastic constants didn't settle whether the structure is mechanically stable, and these results are for it with its symmetry kept.", "A slope of under 1 eV in the volume is within the method's error, so even its sign is unsure."]}, "run_times": {"this_property": ["r²SCAN relaxation in a fixed cell, 9 runs (14 atoms, 192 k-points): from 11 s (3 steps) to 25 s (4 steps) on 16 vCPUs (Intel Xeon), summing to 2.5 min.", "r²SCAN single point with band energies, 3 runs (14 atoms, 60 k-points): from 8 s (bands at 52 k-points) to 9 s (bands at 47 k-points) on 16 vCPUs (Intel Xeon), summing to 25 s.", "Together these used 47 vCPU-minutes."]}}